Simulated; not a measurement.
{"formula": "Ti3CrRu4", "space_group": "P4/mmm", "property": "plasma frequency and Fermi velocity", "method": {"name": "r²SCAN", "program": "The DFT code and BoltzTraP2 26.3.1", "known_error": "In our tests on 28 metals, its plasma frequencies missed the measured ones by 13% in the median and were mostly too high, most of all in the magnets Fe and FeSn, at 1.7 and 2.6 times the measured."}, "notes": ["BoltzTraP2 interpolated the bands from 7752 irreducible k-points. The sums over the Fermi surface are at 300 K, without spin–orbit coupling, averaged over magnetic domains. The plasma frequency is Drude's, unscreened. All electrons are taken to have one mean free path λ, which isn't calculated. Correlations that make electrons heavier are left out.", "These are the figures of the magnetic order that is given, and can change much with that order.", "The remaining notes are on the crystal's structure and ground state.", "r²SCAN puts the magnetic metals Cr, Fe and Co too low in energy beside many of their compounds, so one that has been made can seem unstable, most of all where that element is among its competing phases.", "r²SCAN can give a metal moments that are too large, or that the real one lacks, and can choose the wrong order."], "values": {"plasma_frequency_eV": 3.08, "rms_fermi_velocity_1e5_m_per_s": 4.01, "resistivity_times_mean_free_path_1e-16_ohm_m2": 24.3, "lowest_plasma_frequency_eV": 2.5, "highest_plasma_frequency_eV": 3.34, "resistivity_times_mean_free_path_along_best_axis_1e-16_ohm_m2": 20.0, "resistivity_times_mean_free_path_along_worst_axis_1e-16_ohm_m2": 42.6}, "structure": {"cell": {"a": 3.06, "c": 12.12}, "sites": [["Ti", "1a", 0, 0, 0], ["Ti", "2g", 0, 0, 0.2542], ["Cr", "1b", 0, 0, 0.5], ["Ru", "2h", 0.5, 0.5, 0.1264], ["Ru", "2h", 0.5, 0.5, 0.3769]], "relaxed_in": "r²SCAN", "starting_structure": "a calculated one from the Alexandria database"}, "ground_state": {"method": "r²SCAN", "program": "dft", "energy_above_hull_meV_per_atom": 51, "magnetic_order": "antiferromagnetic"}, "notes_on_the_results": {"notes": ["The plasma frequency is 3.34 eV in the ab plane and 2.50 along c, with a root mean square of 3.08. On their own k-mesh, these sums have 0.32 states per eV and atom at the Fermi level.", "The resistivity times λ is 20.0 × 10⁻¹⁶ Ω m² in the ab plane and 42.6 along c, with a harmonic mean of 24.3."]}, "run_times": {"this_property": ["r²SCAN single point with band energies, 41 runs (16 atoms, 512 k-points, spin-polarised): from 45 s (bands at 370 k-points) to 2.8 min (bands at 369 k-points) on 16 vCPUs, summing to 68 min.", "BoltzTraP2, band interpolation and Boltzmann transport, 5 runs (16 atoms, 24 bands): from 6 s (77 irreducible k-points) to 50 s (2,822 irreducible k-points) on 4 vCPUs (Intel Xeon), summing to 85 s.", "BoltzTraP2, band interpolation and Boltzmann transport (16 atoms, 24 bands, 7,752 irreducible k-points): 5.1 min on 32 vCPUs (AMD EPYC).", "Together these used 21 vCPU-hours."]}}